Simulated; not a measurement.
{"formula": "YAl3", "space_group": "P6_3/mmc", "property": "a calculation that gave no result", "of": "relaxed structure and ground state", "method": {"name": "rVV10", "program": "VASP 6.6.1", "in_general": "The crystal is relaxed with density functional theory in VASP, a plane-wave PAW code, using rVV10, a nonlocal van der Waals functional, with spin. DFT starts from a learned potential's guess (PET-MAD or PET-OMat) where that lies near the starting structure, and from the starting structure too where the guess goes far. A few collinear magnetic orders are tried wherever a moment survives, and the relaxation keeps the starting symmetry unless such an order lowers it. All this is at 0 K, for perfectly ordered crystals, without zero-point energy, spin–orbit coupling or a Hubbard U. VASP gives the energies, forces and stresses, and our own optimiser moves the atoms and the cell, with the stress corrected for the finite cutoff."}, "notes": ["Its times may leave out other runs that it had begun."], "structure": {"relaxed_in": null, "starting_structure": "a calculated one from the Materials Project", "before_relaxation": {"space_group": "P6_3/mmc", "cell": {"a": 6.266, "c": 4.595}, "sites": [["Y", "2c", "1/3", "2/3", 0.25], ["Al", "6h", 0.8548, 0.7096, 0.25]]}}, "notes_on_the_results": {"notes": ["The electrons did not reach self-consistency."]}, "run_times": {"this_calculation": ["VASP, rVV10 single point (8 atoms, 36 k-points, spin-polarised, light settings): 45 s on 16 vCPUs (Intel Xeon).", "The learned potential PET-OMat, finite-difference Hessian to precondition DFT's relaxation (8 atoms): 11 s on 4 vCPUs (AMD EPYC).", "VASP, rVV10 relaxation, with its SCF unconverged, 2 runs (8 atoms, 175 k-points): 3.1 to 5.3 min each on 16 vCPUs.", "VASP, check of an input that wasn't run, unfinished: 2 s on 16 vCPUs (Intel Xeon).", "Together these used 2.5 vCPU-hours."]}}